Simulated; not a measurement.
{"formula": "MnAl2", "space_group": "Cmcm", "property": "surface energy and work function", "of": {"face": "(1 3 1)", "termination": "MnAl2, with MnAl2 at 2.21 Å beneath it as cut"}, "method": {"name": "r²SCAN on a slab", "program": "dft", "known_error": "In our r²SCAN tests on four faces of Fe and Ni, work functions were 0.25 to 1.0 eV too low, and Fe's mean surface energy matched measurement; other magnets' are untested."}, "notes": ["The slab was started in the crystal's magnetic order, and no other was tried at the face.", "The surface stress is rough: in our test on one face of a metal, it went from 0.8 to 1.9 N/m with the mesh and the thickness.", "The moments are sizes, for each element's outermost atoms, however deep those lie. Each is within a sphere whose radius is about 0.4 of its atom's shortest bond, so a change in that bond at the face changes the value by that alone.", "The cut breaks 26.1 Mn–Al (2.66 to 2.73 Å), 18.3 Al–Al (2.63 to 2.81 Å) and 2.6 Mn–Mn (2.85 Å) bonds per nm², for the two new faces together.", "The slab is bare and stoichiometric. A learned potential (PET-OMat) chose its cut and starting positions, from which r²SCAN relaxed it. A reconstruction may have been missed, and no other thickness was tried.", "The remaining notes are on the crystal's structure and ground state.", "r²SCAN can give a metal moments that are too large, or that the real one lacks, and can choose the wrong order."], "structure": {"cell": {"a": 3.745, "b": 12.027, "c": 3.76}, "sites": [["Mn", "4c", 0, 0.089, 0.25], ["Al", "4c", 0, 0.4238, 0.25], ["Al", "4c", 0, 0.7497, 0.25]], "relaxed_in": "r²SCAN", "starting_structure": "a calculated one from the Alexandria database", "slab": {"atoms": 60, "thickness_A": 11.1, "surface_cell": {"a": 5.31, "b": 14.66, "gamma": 79.7}}}, "values": {"surface_energy_J_per_m2": 1.26, "work_function_eV": 4.37, "tensile_surface_stress_averaged_over_directions_N_per_m": 1.6, "outer_atoms_move_out_from_slab_middle_A": {"Al": 0.13, "Mn": -0.03}, "moment_within_spheres_of_topmost_atoms_μB": {"Mn": 3.52}, "their_moment_within_spheres_in_the_crystal_μB": {"Mn": 2.96}}, "ground_state": {"method": "r²SCAN", "program": "dft", "energy_above_hull_meV_per_atom": 0, "magnetic_order": "antiferromagnetic"}, "run_times": {"this_property": ["The learned potential PET-OMat, first guess at the structure, which DFT may not use (12 atoms): 10 s on 4 vCPUs (AMD EPYC).", "The learned potential PET-OMat, screening and relaxations of candidate slabs, 3 runs (at most 96 atoms): from 35 s (1 face) to 2.9 min (13 faces) on 16 vCPUs (AMD EPYC), summing to 4.4 min.", "r²SCAN relaxation in a fixed cell, 3 runs (spin-polarised, cell with vacuum): from 16 s (12 atoms, 100 k-points, 5 steps) to 71 s (60 atoms, 21 k-points, 5 steps) on 16 vCPUs (AMD EPYC), summing to 1.8 min.", "r²SCAN single point, 6 runs (spin-polarised): from 16 s (12 atoms, 225 k-points, cell with vacuum) to 3.1 min (60 atoms, 44 k-points, cell with vacuum) on 16 vCPUs (AMD EPYC), summing to 6.4 min.", "Together these used 3.4 vCPU-hours.", "These runs were for 3 cuts of its faces together."]}}